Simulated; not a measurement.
{"series": "Ions by the loss of Br from AlFₙBr, in the gas", "what_changes": "the number of F ligands, n", "about": "These values are gathered from the members' own records, and the series may have further members that aren't given here. A pair of members is compared in the methods that have both. The methods disagree on it if two put it in opposite orders, each by more than any stated margin, and it's otherwise too close to tell if one is within that margin. Signs are counted likewise. A percentage is null where the mean size is within the margin. Agreement between methods doesn't show that they're right.", "quantities": [{"quantity": "the threshold at 0 K of dissociative attachment, with the electron on what is lost, in eV", "methods_and_checks": ["A threshold is the least energy that an electron has to bring for the parts at rest, with no barrier or resonance calculated, and a negative one means that the step gives out energy. Single points in PySCF, in a triple-zeta basis with diffuse functions (quadruple zeta for CCSD(T)), on ωB97X-D3(BJ) structures, with a shared spin–orbit shift and, unless the value is vertical, zero-point energy. A member may never have been made. Each ion has the lowest form that any start reached. Other isomers weren't searched for, and may lie lower. Thresholds of attachment aren't checked against measurements."], "members": [{"member": "e⁻ + AlBr → Al + Br⁻", "ωB97M-V": 1.3, "PBE0-D3(BJ)": 1.19, "r²SCAN-D4": 1.17, "B2GP-PLYP-D3(BJ)": 1.25, "CCSD(T)": 1.2}, {"member": "e⁻ + AlFBr → AlF + Br⁻", "ωB97M-V": -1.25, "PBE0-D3(BJ)": -0.9, "r²SCAN-D4": -0.74, "B2GP-PLYP-D3(BJ)": -0.99, "CCSD(T)": -1.1}, {"member": "e⁻ + AlF2Br → AlF2 + Br⁻", "ωB97M-V": 1.04, "PBE0-D3(BJ)": 0.91, "r²SCAN-D4": 0.9, "B2GP-PLYP-D3(BJ)": 0.99, "CCSD(T)": 1.02}], "agreement": {"margin": 0.05, "all methods": {"on_each_member's_sign": {"agree": 3, "disagree": 0}, "on_each_pair's_order": {"agree": 3, "disagree": 0}}, "PBE0-D3(BJ) against ωB97M-V": {"on_each_member's_sign": {"agree": 3, "disagree": 0}, "on_each_pair's_order": {"agree": 3, "disagree": 0}, "mean_difference": 0.0367, "mean_absolute_difference_as_percent_of_the_mean_size": 16.4, "mean_absolute_difference_in_changes_between_members_as_percent_of_their_mean_size": 18.8}, "r²SCAN-D4 against ωB97M-V": {"on_each_member's_sign": {"agree": 3, "disagree": 0}, "on_each_pair's_order": {"agree": 3, "disagree": 0}, "mean_difference": 0.08, "mean_absolute_difference_as_percent_of_the_mean_size": 21.7, "mean_absolute_difference_in_changes_between_members_as_percent_of_their_mean_size": 25.5}, "B2GP-PLYP-D3(BJ) against ωB97M-V": {"on_each_member's_sign": {"agree": 3, "disagree": 0}, "on_each_pair's_order": {"agree": 3, "disagree": 0}, "mean_difference": 0.0533, "mean_absolute_difference_as_percent_of_the_mean_size": 10.0, "mean_absolute_difference_in_changes_between_members_as_percent_of_their_mean_size": 12.2}, "CCSD(T) against ωB97M-V": {"on_each_member's_sign": {"agree": 3, "disagree": 0}, "on_each_pair's_order": {"agree": 3, "disagree": 0}, "mean_difference": 0.01, "mean_absolute_difference_as_percent_of_the_mean_size": 7.5, "mean_absolute_difference_in_changes_between_members_as_percent_of_their_mean_size": 9.8}}}, {"quantity": "the threshold at 0 K of dissociative ionisation, in eV", "methods_and_checks": ["A threshold is the least energy that an electron has to bring for the parts at rest, with no barrier or resonance calculated, and a negative one means that the step gives out energy. Single points in PySCF, in a triple-zeta basis with diffuse functions (quadruple zeta for CCSD(T)), on ωB97X-D3(BJ) structures, with a shared spin–orbit shift and, unless the value is vertical, zero-point energy. A member may never have been made. Each ion has the lowest form that any start reached. Other isomers weren't searched for, and may lie lower. The check that follows covers only the members that are marked as within it. On 16 measured thresholds of dissociative ionisation (of halomethanes, three hydrides and three carbonyls), ωB97M-V is off by a mean of 0.25 eV (2.1%), which passes the limit of 3% that was set beforehand, as do its trends."], "members": [{"member": "e⁻ + AlBr → Al⁺ + Br + 2 e⁻", "ωB97M-V": 10.19, "PBE0-D3(BJ)": 10.53, "r²SCAN-D4": 10.65, "B2GP-PLYP-D3(BJ)": 10.36, "CCSD(T)": 10.43}, {"member": "e⁻ + AlFBr → AlF⁺ + Br + 2 e⁻", "ωB97M-V": 11.74, "PBE0-D3(BJ)": 11.95, "r²SCAN-D4": 12.0, "B2GP-PLYP-D3(BJ)": 11.81, "CCSD(T)": 11.82}, {"member": "e⁻ + AlF2Br → AlF2⁺ + Br + 2 e⁻", "ωB97M-V": 12.84, "PBE0-D3(BJ)": 12.97, "r²SCAN-D4": 13.03, "B2GP-PLYP-D3(BJ)": 12.89, "CCSD(T)": 12.91}], "agreement": {"margin": 0.05, "all methods": {"on_each_member's_sign": {"agree": 3, "disagree": 0}, "on_each_pair's_order": {"agree": 3, "disagree": 0}}, "PBE0-D3(BJ) against ωB97M-V": {"on_each_member's_sign": {"agree": 3, "disagree": 0}, "on_each_pair's_order": {"agree": 3, "disagree": 0}, "mean_difference": 0.227, "mean_absolute_difference_as_percent_of_the_mean_size": 2.0, "mean_absolute_difference_in_changes_between_members_as_percent_of_their_mean_size": 7.9}, "r²SCAN-D4 against ωB97M-V": {"on_each_member's_sign": {"agree": 3, "disagree": 0}, "on_each_pair's_order": {"agree": 3, "disagree": 0}, "mean_difference": 0.303, "mean_absolute_difference_as_percent_of_the_mean_size": 2.6, "mean_absolute_difference_in_changes_between_members_as_percent_of_their_mean_size": 10.2}, "B2GP-PLYP-D3(BJ) against ωB97M-V": {"on_each_member's_sign": {"agree": 3, "disagree": 0}, "on_each_pair's_order": {"agree": 3, "disagree": 0}, "mean_difference": 0.0967, "mean_absolute_difference_as_percent_of_the_mean_size": 0.8, "mean_absolute_difference_in_changes_between_members_as_percent_of_their_mean_size": 4.5}, "CCSD(T) against ωB97M-V": {"on_each_member's_sign": {"agree": 3, "disagree": 0}, "on_each_pair's_order": {"agree": 3, "disagree": 0}, "mean_difference": 0.13, "mean_absolute_difference_as_percent_of_the_mean_size": 1.1, "mean_absolute_difference_in_changes_between_members_as_percent_of_their_mean_size": 6.4}}}, {"quantity": "the threshold at 0 K of dissociative attachment, with the electron on what remains, in eV", "methods_and_checks": ["A threshold is the least energy that an electron has to bring for the parts at rest, with no barrier or resonance calculated, and a negative one means that the step gives out energy. Single points in PySCF, in a triple-zeta basis with diffuse functions (quadruple zeta for CCSD(T)), on ωB97X-D3(BJ) structures, with a shared spin–orbit shift and, unless the value is vertical, zero-point energy. A member may never have been made. Each ion has the lowest form that any start reached. Other isomers weren't searched for, and may lie lower. Thresholds of attachment aren't checked against measurements."], "members": [{"member": "e⁻ + AlBr → Al⁻ + Br", "ωB97M-V": 4.21, "PBE0-D3(BJ)": 3.94, "r²SCAN-D4": 3.91, "B2GP-PLYP-D3(BJ)": 4.18, "CCSD(T)": 4.03}, {"member": "e⁻ + AlF2Br → AlF2⁻ + Br", "ωB97M-V": 2.19, "PBE0-D3(BJ)": 2.27, "r²SCAN-D4": 2.45, "B2GP-PLYP-D3(BJ)": 2.34, "CCSD(T)": 2.28}], "agreement": {"margin": 0.05, "all methods": {"on_each_member's_sign": {"agree": 2, "disagree": 0}, "on_each_pair's_order": {"agree": 1, "disagree": 0}}, "PBE0-D3(BJ) against ωB97M-V": {"on_each_member's_sign": {"agree": 2, "disagree": 0}, "on_each_pair's_order": {"agree": 1, "disagree": 0}, "mean_difference": -0.095, "mean_absolute_difference_as_percent_of_the_mean_size": 5.5, "mean_absolute_difference_in_changes_between_members_as_percent_of_their_mean_size": 17.3}, "r²SCAN-D4 against ωB97M-V": {"on_each_member's_sign": {"agree": 2, "disagree": 0}, "on_each_pair's_order": {"agree": 1, "disagree": 0}, "mean_difference": -0.02, "mean_absolute_difference_as_percent_of_the_mean_size": 8.8, "mean_absolute_difference_in_changes_between_members_as_percent_of_their_mean_size": 27.7}, "B2GP-PLYP-D3(BJ) against ωB97M-V": {"on_each_member's_sign": {"agree": 2, "disagree": 0}, "on_each_pair's_order": {"agree": 1, "disagree": 0}, "mean_difference": 0.06, "mean_absolute_difference_as_percent_of_the_mean_size": 2.8, "mean_absolute_difference_in_changes_between_members_as_percent_of_their_mean_size": 8.9}, "CCSD(T) against ωB97M-V": {"on_each_member's_sign": {"agree": 2, "disagree": 0}, "on_each_pair's_order": {"agree": 1, "disagree": 0}, "mean_difference": -0.045, "mean_absolute_difference_as_percent_of_the_mean_size": 4.2, "mean_absolute_difference_in_changes_between_members_as_percent_of_their_mean_size": 13.4}}}]}